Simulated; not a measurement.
{"conductor": "NiSi (MnP type)", "space_group": "Pnma (62)", "shape": "a free-standing (100) film with both faces ending in Si that, as cut, lies 0.87 Å above the next layer, of Ni", "atoms_in_the_bare_cut's_repeat": "Ni6Si6", "cover_on_the_upper_face": "F", "nominal_thickness_nm_at_r²SCAN's_lattice": 0.77, "series": ["The (100) films of NiSi (MnP type) with both faces ending in Si that, as cut, lies 0.87 Å above the next layer, of Ni, with F on the upper face", "Covers on the 0.77 nm (100) film of NiSi (MnP type) with both faces ending in Si that, as cut, lies 0.87 Å above the next layer, of Ni"], "about": "The ballistic conductance counts the channels that are open along the current, with the atoms at rest. It's the most that this perfect periodic structure could pass, with ideal contacts, and isn't a resistivity: a real line conducts far less once it's longer than a mean free path, and roughness can scatter its surface's states most.", "method": "Plane-wave PAW DFT in VASP, in r²SCAN, PBEsol and RPBE, at 450 eV, with the datasets F, Si and Ni, about 13 Å of vacuum and no dipole correction. The structure is r²SCAN's, and in PBEsol and RPBE it's scaled evenly to that method's own bulk volume, without being relaxed again. The self-consistent run, which gives the work function, has a Gaussian smearing of 0.06 eV, and k-points that span 60 Å or more. In its fixed potential we took the bands and their slopes at 982 k-points in r²SCAN, on a mesh that is 3 times as fine near the Fermi level. Our own script then continued each level linearly across its cell of that mesh, found the chemical potential at 300 K, and averaged the number of open channels over the electrons' energies. The bulk's values are calculated likewise, along the same direction. The nominal thickness is that of a layer that holds the conductor's atoms at the bulk's mean volume for an atom. The adsorption energy is over the bare film and half of a molecule of F2, at 0 K and with no zero-point energy, so a negative one binds. 1 fΩ m² is 10⁻¹⁵ Ω m², and one quantum is 77.5 µS.", "structure_found_by": "It's a flat cut through the crystal. It keeps r²SCAN's bulk lattice along its plane, in the shortest repeat. PBEsol relaxed all its atoms, both as cut and from a shaken start with no symmetry. The shaken one ended no lower, to within 5 meV, so r²SCAN then relaxed the other. Longer repeats and other packings weren't searched, so it needn't be the lowest form, and a real film might reconstruct or break up. One F atom in each repeat was then set on the upper face at 6 places in turn, and the whole film was shaken and relaxed in PBEsol. Those ended up to 1.50 eV apart, and r²SCAN relaxed the lowest, in any symmetry that it nearly had and that cost it no energy. Other coverages, other orders and starts beneath the face weren't tried. The cover has one atom in each repeat of the bare film, or 5.4 per nm². It's perfectly ordered, so it changes the bands but scatters nothing. Its atoms lie 3.3 Å apart, in rows that are 5.6 Å apart and run at 0° to [010] and 90° to [001]. r²SCAN's relaxation has 0.1 eV of smearing, and k-points that span 40 Å or more. With those it also tried a start with parallel moments and one with mixed signs. No moment of 0.1 μB stayed that lowers the cell by 3 meV, so the final runs start with no spin.", "tests": "Our sums gave free electrons' exact conductance within 1% in one, two and three dimensions, but they can miscount at a node or a small gap, usually upwards, unless the mesh there is very fine. Several metals' bulk conductances are within about 1% of those that a second code, our DFT code, gave by another method, and CoSi's and CuAl2's within 3%. A finer mesh moved most tested bulks' by at most about 1%. In seven films, of Cu, Ru, Mo, NiAl, MoP, CoSi and NbAs, a cutoff of 600 eV, 5 Å more vacuum, denser k-points or a finer mesh for the bands moved r²SCAN's conductance by at most 1.1%, its excess energy by 0.4% and its work function by 0.03 eV (0.7%). ", "lab_check": "The conductance hasn't been checked against measurements. The work functions missed our check, on 24 clean faces of ten elements, in films of 1.5 nm or more, against Derry, Kern and Worth's recommended values (as arXiv:1902.07811 quotes them). On average r²SCAN's were 0.28 eV (5.9%) off, PBEsol's 0.20 eV (4.2%) and RPBE's 0.41 eV (8.7%), mostly too low, where our mark was 5%. Their changes between faces were 38 to 43% off, against a mark of 35%, though about 89% had the right sign.", "results": {"r²SCAN": {"ballistic_conductance_along": {"[010]": {"in_quanta_of_2e2_over_h_per_nm_of_width": 6.11, "per_area_of_the_cross_section_per_fOhm_m2": 0.617, "the_bulk's_per_fOhm_m2": 0.566, "over_the_bulk's": 1.09, "over_the_bare_film's": 0.949, "quanta_with_the_chemical_potential_shifted_by_eV": {"-0.2": 6.88, "-0.1": 6.13, "+0.1": 5.29, "+0.2": 4.89}, "conductivity_over_the_bulk's_if_all_states_had_one_lifetime": 0.685}, "[001]": {"in_quanta_of_2e2_over_h_per_nm_of_width": 4.25, "per_area_of_the_cross_section_per_fOhm_m2": 0.429, "the_bulk's_per_fOhm_m2": 0.502, "over_the_bulk's": 0.853, "over_the_bare_film's": 1.07, "quanta_with_the_chemical_potential_shifted_by_eV": {"-0.2": 4.35, "-0.1": 4.03, "+0.1": 4.18, "+0.2": 3.53}, "conductivity_over_the_bulk's_if_all_states_had_one_lifetime": 0.415}}, "density_of_states_at_the_chemical_potential_per_eV_and_atom_of_the_conductor": 0.461, "the_bulk's_density_of_states": 0.248, "mean_of_the_two_faces'_work_functions_eV": 5.45, "adsorption_energy_eV_per_atom": -4.4}, "PBEsol": {"lengths_scaled_by": 0.9976, "ballistic_conductance_along": {"[010]": {"in_quanta_of_2e2_over_h_per_nm_of_width": 6.07, "per_area_of_the_cross_section_per_fOhm_m2": 0.614, "the_bulk's_per_fOhm_m2": 0.577, "over_the_bulk's": 1.06, "over_the_bare_film's": 0.932, "quanta_with_the_chemical_potential_shifted_by_eV": {"-0.2": 6.99, "-0.1": 6.25, "+0.1": 5.41, "+0.2": 5.07}, "conductivity_over_the_bulk's_if_all_states_had_one_lifetime": 0.662}, "[001]": {"in_quanta_of_2e2_over_h_per_nm_of_width": 4.42, "per_area_of_the_cross_section_per_fOhm_m2": 0.447, "the_bulk's_per_fOhm_m2": 0.511, "over_the_bulk's": 0.875, "over_the_bare_film's": 1.1, "quanta_with_the_chemical_potential_shifted_by_eV": {"-0.2": 4.65, "-0.1": 4.25, "+0.1": 4.39, "+0.2": 3.65}, "conductivity_over_the_bulk's_if_all_states_had_one_lifetime": 0.433}}, "density_of_states_at_the_chemical_potential_per_eV_and_atom_of_the_conductor": 0.492, "the_bulk's_density_of_states": 0.258, "mean_of_the_two_faces'_work_functions_eV": 5.4, "adsorption_energy_eV_per_atom": -4.2}, "RPBE": {"lengths_scaled_by": 1.0158, "ballistic_conductance_along": {"[010]": {"in_quanta_of_2e2_over_h_per_nm_of_width": 5.84, "per_area_of_the_cross_section_per_fOhm_m2": 0.581, "the_bulk's_per_fOhm_m2": 0.563, "over_the_bulk's": 1.03, "over_the_bare_film's": 0.924, "quanta_with_the_chemical_potential_shifted_by_eV": {"-0.2": 6.92, "-0.1": 6.14, "+0.1": 5.28, "+0.2": 4.95}, "conductivity_over_the_bulk's_if_all_states_had_one_lifetime": 0.637}, "[001]": {"in_quanta_of_2e2_over_h_per_nm_of_width": 4.41, "per_area_of_the_cross_section_per_fOhm_m2": 0.438, "the_bulk's_per_fOhm_m2": 0.49, "over_the_bulk's": 0.894, "over_the_bare_film's": 1.16, "quanta_with_the_chemical_potential_shifted_by_eV": {"-0.2": 4.49, "-0.1": 4.09, "+0.1": 4.22, "+0.2": 3.59}, "conductivity_over_the_bulk's_if_all_states_had_one_lifetime": 0.426}}, "density_of_states_at_the_chemical_potential_per_eV_and_atom_of_the_conductor": 0.528, "the_bulk's_density_of_states": 0.276, "mean_of_the_two_faces'_work_functions_eV": 5.27, "adsorption_energy_eV_per_atom": -3.99}}, "agreement_on_the_conductance_per_area": {"[010]": {"range_across_methods_as_percent_of_their_mean": 6, "it_is": "within 3% of the bulk's in at least one method"}, "[001]": {"range_across_methods_as_percent_of_their_mean": 4, "it_is": "below the bulk's in every method"}}, "inside_the_film": {"about": "In r²SCAN. The shares of the conductance along [010] weigh each state by its projections on the atoms' spheres, which favour d orbitals.", "layers": 12, "spacings_of_the_top_layers_in_the_bulk_and_here_A": [[0.876, 0.823], [0.08, 0.171], [0.876, 0.627]], "the_cover": {"atoms_per_nm2": 5.4, "height_over_the_conductor's_highest_atom_A": 1.55, "bonds_within_1.25_times_its_shortest_A": {"Si": [1.6]}, "percent_of_the_conductance": 0.7}, "percent_of_the_conductance_by_layer_from_the_top": [["Si", 2.4], ["Ni", 16.8], ["Ni", 10.2], ["Si", 2.8], ["Si", 3.0], ["Ni", 11.3], ["Ni", 10.9], ["Si", 2.7], ["Si", 3.3], ["Ni", 12.8], ["Ni", 19.1], ["Si", 3.8]]}, "structure_in_r²SCAN": {"repeat_A": [[3.3378, 0.0, 0.0], [0.0, 5.5713, 0.0]], "currents'_directions": {"[010]": [1.0, 0.0, 0.0], "[001]": [0.0, 1.0, 0.0]}, "atoms_A": [["Si", 2.435, 5.157, 7.531], ["Ni", 2.435, 1.757, 8.35], ["Ni", 0.767, 3.872, 8.402], ["Si", 0.767, 0.561, 9.181], ["Si", 2.435, 3.32, 9.975], ["Ni", 2.435, 1.089, 10.889], ["Ni", 0.767, 4.617, 10.917], ["Si", 0.767, 2.441, 11.764], ["Si", 2.435, 5.164, 12.694], ["Ni", 2.435, 1.869, 13.321], ["Ni", 0.767, 3.911, 13.492], ["Si", 0.767, 0.744, 14.315], ["F", 0.767, 0.325, 15.864]]}, "run_times": ["r²SCAN relaxation of a bulk crystal, in VASP, 2 runs (8 atoms): 88 to 351 s each on 16 vCPUs (AMD EPYC).", "r²SCAN bands of a bulk crystal, in VASP (8 atoms): 718 s on 32 vCPUs (AMD EPYC).", "PBEsol relaxation of a bulk crystal, in VASP, which ended unfinished (8 atoms): 273 s on 16 vCPUs (AMD EPYC).", "PBEsol relaxation of a bulk crystal, in VASP (8 atoms): 122 s on 16 vCPUs (AMD EPYC).", "PBEsol bands of a bulk crystal, in VASP (8 atoms): 364 s on 32 vCPUs (AMD EPYC).", "RPBE relaxation of a bulk crystal, in VASP, which ended unfinished (8 atoms): 314 s on 16 vCPUs (AMD EPYC).", "RPBE relaxation of a bulk crystal, in VASP (8 atoms): 87 s on 16 vCPUs (AMD EPYC).", "RPBE bands of a bulk crystal, in VASP (8 atoms): 421 s on 32 vCPUs (AMD EPYC).", "PBEsol relaxation of a film, in VASP, 9 runs (12 to 13 atoms): 81 to 991 s each on 16 vCPUs (AMD EPYC, Intel Xeon).", "r²SCAN relaxation of a film, in VASP, 2 runs (12 to 13 atoms): 531 to 917 s each on 16 vCPUs (AMD EPYC).", "r²SCAN single point of a film, in VASP, 5 runs (12 to 13 atoms): 431 to 827 s each on 16 vCPUs (AMD EPYC, Intel Xeon).", "r²SCAN bands of a film, in VASP, 2 runs (12 to 13 atoms): 5,730 to 5,831 s each on 16 vCPUs (AMD EPYC).", "r²SCAN single point of a bulk crystal, in VASP (8 atoms): 217 s on 16 vCPUs (Intel Xeon).", "PBEsol bands of a film, in VASP, 2 runs (12 to 13 atoms): 2,292 to 3,205 s each on 16 vCPUs (AMD EPYC).", "PBEsol single point of a bulk crystal, in VASP (8 atoms): 86 s on 16 vCPUs (Intel Xeon).", "RPBE bands of a film, in VASP, 2 runs (12 to 13 atoms): 2,053 to 3,007 s each on 16 vCPUs (AMD EPYC, Intel Xeon).", "RPBE single point of a bulk crystal, in VASP (8 atoms): 93 s on 16 vCPUs (Intel Xeon).", "PBEsol relaxation of a film, in VASP, which ended unfinished, 3 runs (13 atoms): 1,236 to 2,080 s each on 16 vCPUs (AMD EPYC).", "r²SCAN relaxation of a molecule, in VASP, 2 runs (2 atoms): 22 to 31 s each on 16 vCPUs (AMD EPYC).", "r²SCAN single point of a molecule, in VASP (2 atoms): 42 s on 16 vCPUs (AMD EPYC).", "PBEsol single point of a film, in VASP (12 atoms): 178 s on 16 vCPUs (Intel Xeon).", "PBEsol relaxation of a molecule, in VASP, 2 runs (2 atoms): 6 to 47 s each on 16 vCPUs (AMD EPYC).", "PBEsol single point of a molecule, in VASP (2 atoms): 12 s on 16 vCPUs (AMD EPYC).", "RPBE single point of a film, in VASP (12 atoms): 347 s on 16 vCPUs (AMD EPYC).", "RPBE relaxation of a molecule, in VASP, 2 runs (2 atoms): 8 to 17 s each on 16 vCPUs (AMD EPYC).", "RPBE single point of a molecule, in VASP (2 atoms): 12 s on 16 vCPUs (AMD EPYC)."]}